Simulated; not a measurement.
{"formula": "PbCm2Si2S8", "space_group": "Cc", "property": "relaxed structure and formation energy", "method": {"name": "r²SCAN", "program": "dft", "known_error": "On compounds of Pa to Cm in our tests, with or without rVV10, it missed over 50 measured formation enthalpies by 0.07 to 0.08 eV per atom and 147 volumes by 2.2% on average."}, "notes": ["DFT took every step of the relaxation. No distortion of lower symmetry was looked for, except any that an order of spins or orbitals brings, so the crystal may be unstable against one.", "The values with spin–orbit coupling rest on a further run, with no atom moved and the spins started along c. All the others leave it out. With Pa to Cm we haven't tested the coupling's effect on the formation energy against measurement, and it can differ much between functionals and between programs.", "The hull is built from a list of measured and predicted phases of these elements, in the same method. Most of those were relaxed by a learned potential and then loosely by DFT, which in a few left the potential's cell as it was.", "In our tests the cohesive energies of Th to Cm missed by up to 1 eV per atom.", "Without spin–orbit coupling, which lowers free atoms of Tl, Pb, Bi and Po, the cohesive energy is too high.", "The density takes Cm's mass number as 247.", "A label such as Cm1 counts that element's sites, in the structure's order.", "Our list of phases has no other structure of this formula, so none was compared.", "Nearly all the compounds of Cm from which the hull is built are copies of like elements' compounds, so a missing competing phase is likelier than usual.", "Curium has no stable isotope, so this crystal is radioactive.", "The gap in r²SCAN is typically 20 to 30% too narrow, by our tests.", "With spin–orbit coupling a gap in r²SCAN is usually too narrow, so it needn't be nearer the real one than the gap without.", "r²SCAN can choose the wrong magnetic order, or give one to a crystal that really has none."], "caution": "Some of these results are doubtful; see the notes after them.", "values": {"formation_energy_eV_per_atom": -1.37, "energy_above_hull_meV_per_atom": 0, "cohesive_energy_eV_per_atom": 4.7, "band_gap_eV": 2.58, "gap_is_direct": false, "least_direct_gap_eV": 2.65, "density_g_per_cm3": 5.47, "volume_Å3_per_atom": 23.67, "magnetic_order": "ferromagnetic", "kind_of_order_is_decided_in_this_method": false, "net_moment_μB_per_formula_unit": 14.0, "formation_energy_with_spin_orbit_eV_per_atom": -1.337, "band_gap_with_spin_orbit_eV": 2.29, "dimensions_of_bonding": 3, "is_polar": true, "nearest_neighbours_Å": {"Si–S": 2.11, "Cm–S": 2.76, "Pb–S": 2.84}, "neighbours": {"Pb": "6 S at 2.84 to 3.19 Å [1 more S at 3.46 Å]", "Cm1": "8 S at 2.76 to 3.28 Å", "Cm2": "8 S at 2.80 to 3.07 Å", "Si1 and Si2": "4 S at 2.11 to 2.14 Å [SiS₄ tetrahedron, angles 105 to 115°]", "S1": "1 Si at 2.12 Å, 2 Pb at 2.85 and 3.10 Å and 1 Cm at 3.02 Å", "S2, S6 and S8": "1 Si at 2.11 to 2.13 Å, 1 Pb at 2.84 to 3.16 Å and 2 Cm at 2.86 to 3.28 Å", "S3": "1 Si at 2.14 Å and 3 Cm (2 at 2.92 and 1 at 3.13 Å)", "S4 and S7": "1 Si at 2.11 to 2.12 Å and 2 Cm at 2.76 to 2.89 Å", "S5": "1 Si at 2.13 Å, 2 Cm at 2.95 and 3.07 Å and 1 Pb at 3.19 Å"}, "shortest_distances_of_other_pairs_Å": {"Cm–Si": 3.54, "Pb–Si": 3.7}, "lowest_mixture_of_other_formulas": [{"formula": "Cm4Si3S12", "space_group": "P2_1/c", "share_of_atoms": 0.731, "formation_energy_eV_per_atom": -1.582, "structure_is_by_analogy": true}, {"formula": "Pb2SiS4", "space_group": "P2_1/c", "share_of_atoms": 0.269, "formation_energy_eV_per_atom": -0.755, "structure_is_by_analogy": true}], "energy_above_that_mixture_meV_per_atom": -11}, "structure": {"cell": {"a": 15.341, "b": 9.091, "c": 10.111, "beta": 119.21}, "sites": [["Pb", "4a", 0, 0.0789, 0], ["Cm", "4a", 0.1663, 0.4396, 0.4842], ["Cm", "4a", 0.3207, 0.0983, 0.9906], ["Si", "4a", 0.0772, 0.2684, 0.7184], ["Si", "4a", 0.2534, 0.2364, 0.2613], ["S", "4a", 0.0966, 0.0588, 0.8208], ["S", "4a", 0.1086, 0.3255, 0.1756], ["S", "4a", 0.2247, 0.3502, 0.7941], ["S", "4a", 0.255, 0.016, 0.1948], ["S", "4a", 0.3229, 0.2397, 0.5017], ["S", "4a", 0.3263, 0.3654, 0.168], ["S", "4a", 0.4965, 0.0915, 0.2857], ["S", "4a", 0.4991, 0.2325, 0.9777]], "relaxed_in": "r²SCAN", "before_relaxation": {"source": "a guess, made by putting other elements into another crystal's structure, with its cell estimated from like compounds, by learned potentials and a fit to DFT's volumes", "space_group": "Cc", "cell": {"a": 15.457, "b": 8.992, "c": 10.107, "beta": 119.08}, "sites": [["Pb", "4a", 0, 0.0835, 0], ["Cm", "4a", 0.165, 0.4418, 0.4921], ["Cm", "4a", 0.3213, 0.0981, 0.9998], ["Si", "4a", 0.078, 0.2654, 0.7263], ["Si", "4a", 0.2534, 0.2371, 0.2688], ["S", "4a", 0.0986, 0.0529, 0.8277], ["S", "4a", 0.1102, 0.3298, 0.1813], ["S", "4a", 0.2239, 0.3499, 0.8033], ["S", "4a", 0.2566, 0.0146, 0.2034], ["S", "4a", 0.3207, 0.2414, 0.5086], ["S", "4a", 0.3256, 0.3676, 0.1747], ["S", "4a", 0.4967, 0.0957, 0.2946], ["S", "4a", 0.5, 0.2329, 0.9857]]}}, "notes_on_the_results": {"notes": ["Through its 6 S, Pb shares edges with 2 Si, and corners with 2 Pb (Pb–S–Pb 124°), 10 Cm and 2 Si. Through its 8 S, Cm1 shares edges with 3 Cm and 4 Si, and corners with 5 Pb and 4 Cm. Through its 8 S, Cm2 shares edges with 1 Cm and 4 Si, and corners with 5 Pb and 6 Cm. Through its 4 S, each Si shares edges with 1 Pb and 4 Cm, and a corner with 1 Pb.", "The formation energy is relative to fcc Pb, antiferromagnetic distorted double hcp Cm, diamond Si and orthorhombic S₈.", "The relaxed crystal is itself among the listed phases, one built by analogy with a form of PbNd₂Si₂S₈.", "The magnetic order is undecided, since the lowest states are too close to rank with confidence.", "The band gap runs from the top of the valence bands at the zone-boundary point k = (0.5, 0.5, 0) in the majority spin to the bottom of the conduction bands at the zone-boundary point k = (1, 0, 0) in the other. The least direct gap within one spin lies at the zone-boundary point k = (0.5, 0.5, 0). Here k is in the reciprocal axes of the conventional cell."]}, "run_times": {"relaxation_and_ground_state": ["r²SCAN single point, 17 runs (spin-polarised): from 12 s (26 atoms, 16 k-points, light settings) to 5.4 min (52 atoms, 36 k-points) on 16 vCPUs, summing to 19 min.", "r²SCAN relaxation (26 atoms, 16 k-points, spin-polarised, 9 steps): 5.6 min on 16 vCPUs (Intel Xeon).", "r²SCAN single point with band energies, 4 runs (26 atoms, spin-polarised): from 42 s (16 k-points, bands at 14 k-points) to 5.0 min (72 k-points, bands at 37 k-points) on 16 vCPUs, summing to 12 min.", "r²SCAN+SOC single point with band energies, 2 runs (26 atoms, 16 k-points): 9.3 min (bands at 14 k-points) and 94 min (with a search for the band edges over many further k-points) on 16 vCPUs (Intel Xeon).", "Together these used 37 vCPU-hours."]}}